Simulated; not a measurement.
{"formula": "MgAl2VO6", "space_group": "P1", "property": "Bader charges", "method": {"name": "r²SCAN+U (U = 1 eV on V), with Bader's analysis of the density", "program": "our DFT code", "known_error": "In our tests on over 100 crystals, our DFT code's and VASP's mean charges of an element differed by 0.01 e in the median, and by about 0.3 e at most, in perchlorates, where our DFT code's match a calculation with all the electrons."}, "notes": ["Sites are numbered by element in the order of the structure's list, and are given only where an element's atoms differ by 0.05 e or more.", "A Bader charge is not an oxidation state: in a salt it's usually smaller, and in an alloy it also counts how the atoms share the space.", "Our own script averages the atoms' charges, and gives any maximum of the density on a bond between two like atoms of a non-metal or metalloid to those atoms.", "The remaining notes are on the crystal's structure and ground state.", "r²SCAN+U can choose the wrong magnetic order, or give one to a crystal that really has none.", "A U can give moments to a compound with one d electron that really has none, as it does the metal SrVO₃, and VO₂, whose ions really pair."], "structure": {"cell": {"a": 4.846, "b": 4.913, "c": 5.226, "alpha": 62.06, "beta": 89.72, "gamma": 60.77}, "sites": [["Mg", "1a", 0, 0, 0], ["Al", "1a", 0.2964, 0.4177, 0.8691], ["Al", "1a", 0.7873, 0.4323, 0.3655], ["V", "1a", 0.4945, 0.0099, 0.4767], ["O", "1a", 0.0834, 0.5019, 0.1658], ["O", "1a", 0.2113, 0.9071, 0.6589], ["O", "1a", 0.4263, 0.9114, 0.1669], ["O", "1a", 0.5815, 0.2409, 0.6605], ["O", "1a", 0.6723, 0.2536, 0.1719], ["O", "1a", 0.9081, 0.5393, 0.6516]], "relaxed_in": "r²SCAN+U (U = 1 eV on V)", "starting_structure": "a calculated one from the Alexandria database"}, "values": {"mean_charges_e": {"Mg": 1.76, "Al": 2.59, "V": 2.22, "O": -1.53}, "charges_of_unlike_sites_e": {"O1": -1.57, "O2": -1.42, "O3": -1.55, "O4": -1.55, "O5": -1.55, "O6": -1.51}, "mean_basin_volumes_Å3": {"Mg": 4.5, "Al": 3.2, "V": 6.9, "O": 12.3}}, "ground_state": {"method": "r²SCAN+U", "program": "our DFT code", "energy_above_hull_meV_per_atom": 57, "magnetic_order": "ferromagnetic"}, "run_times": {"this_property": ["Our DFT code, r²SCAN+U single point with Bader charges (10 atoms, 8×8×8 k-mesh, spin-polarised): 37 s on 16 vCPUs (AMD EPYC)."]}}